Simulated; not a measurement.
{"fragment": "NiF2", "formula": "NiF2", "face": "NiSi₂(111)", "about": "Part of a network of reactions for the thermal atomic layer deposition of NiSi2 on itself. The slab was cut from the crystal at rev-vdW-DF2's lattice (a = 5.437 Å), and is 10.9 Å thick, with its lowest 50% of atoms held and Si outermost. In rev-vdW-DF2 it had the lowest surface energy of 18 endings of 9 low-index faces that aren't polar, each in its smallest cell, at chemical potentials midway between those of the film's equilibria with its two neighbouring solids. In rev-vdW-DF2's tests of this slab with Cl, CO and an adatom, a finer k-mesh than the energies' moved an energy of adsorption by up to 0.02 eV (2.5%), a wider cell (where the site was the same) by 0.009 eV (1.1%), and more held layers by 0.01 eV (1.2%), where the percentages are of those energies' mean size.", "method": "Plane-wave PAW DFT. rev-vdW-DF2 made the structures and vibrations, from starts that learned potentials proposed, and r²SCAN+rVV10, optB88-vdW and RPBE are single points on those structures. optB88-vdW is close kin to rev-vdW-DF2, so their agreement shows little, and RPBE has no dispersion, so it binds large fragments too weakly. A star marks what is adsorbed. Each fragment is alone in its cell on a clean face, where a film that grows is crowded and rough. Energies are electronic, with no zero-point energy unless they say so. The slab is Ni36Si72, with its lowest 54 atoms held, in a cell of 1.15 nm² by 27.5 Å, with a dipole correction. Its k-mesh is 2×2 shifted for structures and 3×3 shifted for energies, which are extrapolated from a Gaussian smearing of 0.2 eV. Each energy had a search for lower electronic states. rev-vdW-DF2's also tested for a magnet, and the other methods have spin only where it found one. Free molecules and solids were relaxed in rev-vdW-DF2 too, in cells and meshes of their own, and each method has one cutoff for them and the slab. Atoms count as bonded within 1.22 times the sum of their covalent radii plus 0.1 Å, and hollows of different stacking aren't told apart. Wavenumbers are with the slab held still, so by the reduced mass the stretch of a bond to one of its atoms is too low, by up to about half where that atom is much the lighter.", "search": "The learned potential PET-MAD relaxed 112 starts, which were made by docking it at random sites. Another learned potential relaxed 144 more starts. DFT relaxed 4 of the proposed structures.", "known_errors": ["Against 9 binding energies of H, O and small molecules on Ru, Rh and Ir, derived from measurements, the mean absolute error was 0.33 eV (29% of the mean size) in rev-vdW-DF2, 0.49 (43%) in r²SCAN+rVV10, 0.33 (29%) in optB88-vdW and 0.29 (25%) in RPBE. In rev-vdW-DF2, all of them were too strong. RPBE's error is mostly that of NH₃ and two alkanes, which it binds too weakly or not at all. In rev-vdW-DF2, 7 differences between them of over 0.2 eV (0.61 on average) were 25% off, and 100% had the right sign. So rev-vdW-DF2 missed our pass mark (0.2 eV and 25%, with differences under 50% off and 85% right in sign). Trends between faces are barely tested. No measured case had a halogen, a precursor or a large ligand, or was on Mo or a compound.", "In all 26 whole reactions that were checked against tabulated enthalpies (of metal halides, carbonyls and RuO₄), all four methods put the way from the gaseous precursor to the film too far uphill, by a mean 1.6 to 1.9 eV a molecule (47% to 57% of the mean size). Their spread doesn't show this error, and how it's shared among the steps is unknown.", "A random 75 early fragments were searched again, about three times as hard and from another seed. In rev-vdW-DF2 that found a state over 0.1 eV lower (3% of a mean formation energy) in 6 of them, by at most 0.8 eV. The larger ones among them had had about 50 to 65 starts on PET-MAD, where later ones have 112."], "first_starts_that_became_something_else_on_PET-MAD": {"Ni* + 2 F*": 76, "NiF* + F*": 36}, "outcome": "No minimum was found in which it stays whole. In rev-vdW-DF2 the lowest of its starts relaxed to Ni* + 2 F*.", "run_times": ["a search for a fragment's poses with the learned potential PET-MAD (111 atoms): 663 s on 16 vCPUs (Intel Xeon).", "relaxations with a learned potential, and not DFT (111 atoms): 21 s on one shared H100.", "rev-vdW-DF2 relaxation of a slab, 5 runs (108 to 111 atoms): 33 to 1,361 s each on 16 vCPUs (AMD EPYC, Intel Xeon).", "rev-vdW-DF2 single point on a slab, with a search for lower electronic states, 2 runs (108 atoms): 26 to 305 s each on 16 vCPUs (AMD EPYC).", "r²SCAN+rVV10 single point on a slab, with a search for lower electronic states (108 atoms): 128 s on 16 vCPUs (AMD EPYC).", "optB88-vdW single point on a slab, with a search for lower electronic states (108 atoms): 47 s on 16 vCPUs (AMD EPYC).", "RPBE single point on a slab, with a search for lower electronic states (108 atoms): 45 s on 16 vCPUs (AMD EPYC)."]}